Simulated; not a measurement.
{"formula": "IrGaB", "space_group": "Cmcm", "property": "orbital make-up of the electronic states", "method": {"name": "r²SCAN, with Löwdin's projections of the states", "program": "our DFT code", "known_error": "In our tests on 61 crystals, our DFT code and VASP agreed within 0.05 eV on a centre and 1 point on a share nine times in ten, but another choice of orbitals often changes a share by 10 to 60% of itself, and typically moves a centre by 0.1 eV, or by 0.3 for an early metal's d and 0.7 for a metal's p."}, "notes": ["Our DFT code projects the states on free atoms' orbitals, made orthogonal by Löwdin's method, and our own script averages over energy, so counts and shares are approximate.", "A shell's centre is the mean energy of the middle 80% of its filled states, over all its element's atoms, and its marks are the means around their 10% and 90% points. Its count includes its share of the bonds, so a formally empty shell has one too.", "Energies are from the Fermi level, and states are counted down to −12 eV, or −17 for Ga 4s, Ga 4p and B 2p. A shell may have gaps between its marks, so its centre is a mean and needn't be a level. Weight in a distant band can pull a mark far out, and the centre too.", "Densities of states are of both spins, and are converged to about 5%, except beside narrow peaks and in dips. Those at the Fermi level are averaged over about 0.1 eV, so beside a steep edge they take in its tail.", "The rest of the states lies in shells that aren't named, such as most elements' outer s, or in no orbital, as between the atoms. Most metals' empty p shells aren't projected on, so their neighbours' counts and shares take in part of that weight.", "These states are calculated without spin–orbit coupling, which would split Ir 5d."], "values": {"filled_shells": {"Ir 5d": {"electrons_per_atom": 7.8, "centre_eV": -4.23, "lower_mark_eV": -7.4, "upper_mark_eV": -1.6}, "Ga 4s": {"electrons_per_atom": 1.1, "centre_eV": -6.8, "lower_mark_eV": -10.3, "upper_mark_eV": -1.8}, "Ga 4p": {"electrons_per_atom": 2.1, "centre_eV": -4.25, "lower_mark_eV": -9.0, "upper_mark_eV": -0.9}, "B 2p": {"electrons_per_atom": 2.4, "centre_eV": -6.3, "lower_mark_eV": -11.4, "upper_mark_eV": -2.0}}, "states_at_the_fermi_level_per_eV_per_atom": 0.28, "mean_states_per_eV_per_atom_in_ranges_from_the_fermi_level": {"−1.5 to 0 eV": 0.29, "−0.3 to 0 eV": 0.28, "0 to 0.3 eV": 0.27, "0 to 1.5 eV": 0.3}, "shares_at_the_fermi_level_percent": {"Ir 5d": 41, "Ga 4p": 27, "Ga 4s": 12, "B 2p": 12, "the rest": 8}, "states_at_the_fermi_level_per_eV_per_atom_of_its_element": {"Ir 5d": 0.35, "Ga 4s": 0.11, "Ga 4p": 0.23, "B 2p": 0.1}}, "structure": {"cell": {"a": 2.864, "b": 18.3, "c": 2.879}, "sites": [["Ir", "4c", 0, 0.163, 0.25], ["Ga", "4c", 0, 0.4366, 0.25], ["B", "4c", 0, 0.7506, 0.25]], "relaxed_in": "r²SCAN", "starting_structure": "a calculated one from the Alexandria database"}, "ground_state": {"method": "r²SCAN", "program": "our DFT code", "energy_above_hull_meV_per_atom": 85, "magnetic_order": "none"}, "notes_on_the_results": {"notes": ["Within 1.5 eV of the Fermi level the density of states, per eV and atom and averaged over about 0.1 eV, is highest (0.42) at +1.25 eV. Within 1.5 eV of the Fermi level it is lowest (0.22) at +0.40 eV."]}, "run_times": {"this_property": ["Our DFT code, r²SCAN single point with density of states (6 atoms, 2,028 k-points, 23×23×23 k-mesh for the density of states): 24 s on 16 vCPUs (AMD EPYC)."]}}